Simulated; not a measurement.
{"formula": "Y3CTe2", "space_group": "C2/c", "property": "electric field gradients and quadrupole couplings", "method": {"name": "r²SCAN+rVV10", "program": "dft", "known_error": "In our tests on 74 crystals, 83 quadrupole couplings of various elements lay typically 10% from the measured ones, and within 25% four times in five, though small ones can be far off."}, "notes": ["The gradients are for atoms at rest. Vzz is the tensor's principal value of largest size. A site's number counts its element's sites in the structure's order.", "Spin–orbit coupling is left out, which can move the gradients at and beside Te. In our tests it moved some heavy elements' by next to nothing, and Bi's in Bi₂Se₃ by over half."], "caution": "Some of these results are doubtful; see the notes after them.", "structure": {"cell": {"a": 13.564, "b": 5.919, "c": 7.743, "beta": 106.55}, "sites": [["Y", "4e", 0, 0.0459, 0.25], ["Y", "8f", 0.1241, 0.4998, 0.5622], ["C", "4e", 0, 0.4654, 0.25], ["Te", "8f", 0.1794, 0.0002, 0.0897]], "relaxed_in": "r²SCAN+rVV10", "starting_structure": "a calculated one from the Alexandria database"}, "values": {"sites": {"Y1": {"Vzz_1e21_V_per_m2": -3.07, "asymmetry": 0.61}, "Y2": {"Vzz_1e21_V_per_m2": -4.27, "asymmetry": 0.71}, "C": {"Vzz_1e21_V_per_m2": 1.69, "asymmetry": 0.1, "Vzz_axis": "along b (towards a neighbouring Y)"}, "Te": {"Vzz_1e21_V_per_m2": 8.07, "asymmetry": 0.73}}}, "ground_state": {"method": "r²SCAN+rVV10", "program": "dft", "energy_above_hull_meV_per_atom": 64, "magnetic_order": "none"}, "notes_on_the_results": {"notes": ["By Löwdin's projections, C's p orbital along the axis of Vzz holds 1.09 electrons, and the two across it 1.20 each on average. These counts move charge from anions to cations, so they compare only between sites with like neighbours, and to about 0.03 electron. In our tests an imbalance of under 0.2 electron followed the gradient poorly.", "At Y1, Y2 and Te, a coarser mesh of k-points may change the gradient by up to a quarter, or by 0.04 × 10²¹ V/m² where it is small."]}, "run_times": {"this_property": ["r²SCAN+rVV10 single point with electric field gradients, 2 runs (12 atoms): 15 s (300 k-points) and 16 s (672 k-points) on 16 vCPUs (AMD EPYC).", "r²SCAN+rVV10 single point (12 atoms, 300 k-points): 21 s on 16 vCPUs (AMD EPYC).", "Together these used 14 vCPU-minutes."]}}